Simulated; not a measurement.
{"material": "Zn(0001) on NbSi₂(11−21) (C40 structure)", "family": "metal films on silicides and a germanide", "design": {"metal": "Zn(0001)", "substrate": "NbSi2(11-21)"}, "interface": "Zn(0001) on NbSi₂(11−21) (C40 structure)", "metal_structure": "hcp", "model": "A clean film on a clean face, at 0 K. It is strained to a common cell with at least six of its atoms to a layer, and never to a smaller one or a multiple of that, even where the two lattices match, so it usually meets the face at many different sites. The work of adhesion is the work to part them, or twice the metal's surface energy if that is less. The contact angle follows from it by the Young–Dupré equation.", "method": "r²SCAN+rVV10 with PAW at 450 eV, in the DFT code. The learned potential PET-MAD searched for the face's reconstruction and the film's placing, and DFT relaxed the lowest that it found, with the ceramic's lower half held and the film's outer layers rigid. There is no dipole correction. The metal's surface energy is for the film's own strain, by r²SCAN+rVV10, with its own PAW datasets and a smooth cutoff centred on 360 eV. The crystal was strained in the plane as the film is, and its planes' spacing was relaxed. A slab of eight such planes, with one cell in the plane and so no room to reconstruct, was relaxed, and counted from that crystal. With no strain that method gives 0.58 J/m², against 0.58 at 450 eV in the DFT code. Each material's crystal, the ceramic's surface energy and an insulator's band edges were calculated once beforehand, and aren't among this design's timed runs. The crystals and edges are from the DFT code, and a surface energy whose method isn't given above is from the DFT code.", "check_against_measurements": {"summary": "No measurement of wetting was found for these crystals, so the values are unchecked. On insulating oxides and halides, the same method's changes were 0.73 J/m² off, against 0.84 for predicting none.", "properties": {}}, "caution": "Some of these results are doubtful; see the notes after them.", "work_of_adhesion_J_per_m2": 1.48, "work_to_part_J_per_m2": 2.29, "work_to_part_before_sides_relax_J_per_m2": 2.65, "work_to_part_by_PET_MAD_J_per_m2": 2.02, "given_back_as_sides_relax_J_per_m2": {"film": 0.25, "ceramic": 0.11}, "contact_angle_degrees": 0, "metal_surface_energy_J_per_m2": 0.74, "ceramic_surface_energy_mean_of_both_faces_J_per_m2": 2.28, "first_layer_above_highest_ceramic_atom_angstrom": 1.86, "first_layer_to_nearest_ceramic_atom": {"Zn–Si": {"least_angstrom": 2.49, "mean_angstrom": 2.69, "film_atoms": 9, "film_atoms_near_the_least": 8, "near_means_within_angstrom": 0.35}, "Zn–Nb": {"least_angstrom": 2.7, "mean_angstrom": 2.91, "film_atoms": 9, "film_atoms_near_the_least": 8, "near_means_within_angstrom": 0.35}}, "in_the_top_angstrom_of_a_cell_of_the_bare_face": "6 Si and 3 Nb", "area_angstrom2": 58.0, "film_principal_strains": [0.0551, 0.0294], "angle_as_laid_between_film_shortest_in_plane_bond_and_face_shortest_repeat_degrees": 0.0, "k_mesh": [4, 4, 1], "crystals": ["NbSi₂ is indexed in P6222, with a = 4.783 Å, c = 6.579 Å, as DFT relaxed it. It started from the Crystallography Open Database's entry 1532204, which PET-MAD relaxed first."], "structure_relaxed_by_PET_MAD": {"cell_angstrom": [[3.915, 7.13, 0.0], [-8.134, 0.0, 0.0], [0.0, 0.0, 27.269]], "elements": ["Si", "Nb", "Si", "Si", "Si", "Nb", "Si", "Nb", "Si", "Si", "Nb", "Si", "Si", "Si", "Nb", "Si", "Nb", "Si", "Si", "Nb", "Si", "Si", "Si", "Nb", "Si", "Nb", "Si", "Si", "Nb", "Si", "Nb", "Si", "Si", "Si", "Nb", "Si", "Zn", "Zn", "Zn", "Zn", "Zn", "Zn", "Zn", "Zn", "Zn", "Zn", "Zn", "Zn", "Zn", "Zn", "Zn", "Zn", "Zn", "Zn", "Zn", "Zn", "Zn", "Zn", "Zn", "Zn", "Zn", "Zn", "Zn", "Zn", "Zn", "Zn", "Zn", "Zn", "Zn", "Zn", "Zn", "Zn"], "positions_angstrom": [[1.046, 4.636, 5.5], [-0.319, 7.033, 5.618], [-5.498, 2.264, 5.646], [-3.951, 4.312, 5.845], [-2.409, 1.698, 5.892], [2.772, 6.521, 5.936], [-1.365, 4.823, 6.196], [0.046, 2.428, 6.349], [-6.748, 0.116, 6.238], [-4.27, 1.526, 7.702], [-5.663, 3.879, 7.78], [1.094, 6.215, 7.817], [-1.043, 0.904, 8.132], [-3.922, 5.809, 8.062], [-2.459, 3.388, 8.029], [-6.728, 1.596, 8.445], [-1.406, 6.388, 8.499], [0.0, 4.05, 8.552], [2.456, 5.493, 9.943], [-2.848, 0.734, 9.997], [-4.212, 3.105, 10.018], [-2.455, 4.897, 10.366], [-1.093, 2.642, 10.358], [-7.799, 0.207, 10.411], [0.0, 5.577, 10.699], [1.406, 3.238, 10.77], [-5.323, 0.906, 10.782], [-2.895, 2.417, 12.092], [-4.242, 4.694, 12.307], [2.497, 6.991, 12.246], [-1.056, 4.16, 12.619], [0.342, 1.792, 12.654], [-2.423, 6.517, 12.56], [-5.26, 2.36, 12.868], [-3.875, 0.114, 12.896], [1.368, 4.899, 12.993], [-5.846, 8.765, 14.155], [-0.021, 8.58, 15.251], [-6.67, 6.419, 15.154], [-2.506, 8.307, 14.723], [-1.164, 5.981, 14.997], [-4.105, 10.704, 15.043], [-4.056, 6.267, 14.767], [1.214, 11.019, 14.851], [-1.388, 11.074, 14.93], [1.475, 9.328, 17.127], [-1.434, 9.368, 17.172], [0.056, 6.946, 17.307], [-4.054, 9.266, 17.165], [-2.664, 6.941, 16.999], [2.659, 11.701, 17.201], [-5.293, 6.973, 17.17], [-0.021, 11.678, 17.148], [-2.762, 11.717, 17.132], [-5.384, 8.538, 19.399], [0.039, 8.538, 19.399], [-6.689, 6.161, 19.399], [-2.672, 8.538, 19.399], [-1.266, 6.161, 19.399], [-4.079, 10.915, 19.399], [-3.977, 6.161, 19.399], [1.344, 10.915, 19.399], [-1.367, 10.915, 19.399], [1.378, 9.33, 21.769], [-1.334, 9.33, 21.769], [0.073, 6.954, 21.769], [-4.045, 9.33, 21.769], [-2.638, 6.954, 21.769], [2.683, 11.707, 21.769], [-5.35, 6.954, 21.769], [-0.028, 11.707, 21.769], [-2.74, 11.707, 21.769]]}, "structure_relaxed_by_DFT": {"cell_angstrom": [[3.915, 7.13, 0.0], [-8.134, 0.0, 0.0], [0.0, 0.0, 27.269]], "elements": ["Si", "Nb", "Si", "Si", "Si", "Nb", "Si", "Nb", "Si", "Si", "Nb", "Si", "Si", "Si", "Nb", "Si", "Nb", "Si", "Si", "Nb", "Si", "Si", "Si", "Nb", "Si", "Nb", "Si", "Si", "Nb", "Si", "Nb", "Si", "Si", "Si", "Nb", "Si", "Zn", "Zn", "Zn", "Zn", "Zn", "Zn", "Zn", "Zn", "Zn", "Zn", "Zn", "Zn", "Zn", "Zn", "Zn", "Zn", "Zn", "Zn", "Zn", "Zn", "Zn", "Zn", "Zn", "Zn", "Zn", "Zn", "Zn", "Zn", "Zn", "Zn", "Zn", "Zn", "Zn", "Zn", "Zn", "Zn"], "positions_angstrom": [[1.046, 4.636, 5.5], [-0.319, 7.033, 5.618], [-5.498, 2.264, 5.646], [-3.951, 4.312, 5.845], [-2.409, 1.698, 5.892], [2.772, 6.521, 5.936], [-1.365, 4.823, 6.196], [0.046, 2.428, 6.349], [-6.748, 0.116, 6.238], [-4.27, 1.526, 7.702], [-5.663, 3.879, 7.78], [1.094, 6.215, 7.817], [-1.043, 0.904, 8.132], [-3.922, 5.809, 8.062], [-2.459, 3.388, 8.029], [-6.728, 1.596, 8.445], [-1.406, 6.388, 8.499], [0.0, 4.05, 8.552], [2.455, 5.495, 9.966], [-2.851, 0.735, 9.999], [-4.216, 3.113, 10.018], [-2.446, 4.906, 10.387], [-1.106, 2.638, 10.373], [-7.805, 0.214, 10.43], [0.0, 5.578, 10.683], [1.396, 3.246, 10.779], [-5.33, 0.891, 10.776], [-2.905, 2.424, 12.114], [-4.268, 4.701, 12.289], [2.493, 7.005, 12.266], [-1.053, 4.192, 12.6], [0.338, 1.802, 12.658], [-2.465, 6.529, 12.626], [-5.248, 2.344, 12.867], [-3.871, 0.097, 12.863], [1.358, 4.897, 13.019], [-5.84, 8.763, 14.185], [-0.04, 8.564, 15.204], [-6.649, 6.394, 15.112], [-2.558, 8.348, 14.76], [-1.218, 6.037, 15.006], [-4.113, 10.754, 15.025], [-4.047, 6.234, 14.803], [1.216, 11.011, 14.844], [-1.402, 11.029, 14.94], [1.447, 9.33, 17.082], [-1.396, 9.376, 17.165], [0.073, 6.918, 17.246], [-4.059, 9.3, 17.148], [-2.658, 6.978, 17.059], [2.668, 11.691, 17.147], [-5.306, 6.992, 17.151], [-0.016, 11.716, 17.116], [-2.757, 11.719, 17.132], [-5.386, 8.534, 19.324], [0.036, 8.534, 19.324], [-6.691, 6.157, 19.324], [-2.675, 8.534, 19.324], [-1.268, 6.157, 19.324], [-4.081, 10.91, 19.324], [-3.98, 6.157, 19.324], [1.341, 10.91, 19.324], [-1.37, 10.91, 19.324], [1.375, 9.326, 21.694], [-1.336, 9.326, 21.694], [0.07, 6.949, 21.694], [-4.048, 9.326, 21.694], [-2.641, 6.949, 21.694], [2.68, 11.702, 21.694], [-5.352, 6.949, 21.694], [-0.031, 11.702, 21.694], [-2.742, 11.702, 21.694]]}, "work_of_adhesion_is_capped": "The calculated work to part is larger than the metal's own work of cohesion, so the work of adhesion is the latter. The work to part is the interface's, and a margin of under about 0.1 J/m² doesn't settle which would break first.", "notes_on_the_results": {"warnings": ["To fit the cell, the film's area is enlarged by over 5%. The metal's surface energy is that strained film's. The comparison with measurements used unstrained ones, so it doesn't test this one.", "The work to part, the contact angle and any cap on the work of adhesion are the strained film's too. A thick film or a drop would shed the strain, and its values would need a less strained cell."]}, "run_times": ["search of a film's placings with PET-MAD (72 atoms): 53 s on 16 vCPUs (Intel Xeon).", "r²SCAN+rVV10 relaxation of a slab, 5 runs (36 to 72 atoms): 69 to 212 s each on 16 vCPUs (AMD EPYC, Intel Xeon).", "r²SCAN+rVV10 relaxation of a metal's crystal and slab, 2 runs (2 to 8 atoms): 25 to 37 s each on 16 vCPUs (AMD EPYC, Intel Xeon)."]}